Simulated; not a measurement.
{"formula": "CsRbGeOS2", "space_group": "C2/m", "property": "refractive index and optical absorption", "method": {"name": "r²SCAN+rVV10 by independent particles, moved to HSE06's gap, without excitons, local fields, phonons or spin–orbit coupling", "program": "dft", "known_error": "In our tests on 54 crystals with direct gaps over 1.2 eV, it missed the refractive index measured below the gap by 3% on average, while Abbe numbers were about a quarter too high, and absorption near the edge was often only half the measured."}, "notes": ["The remaining notes are on the crystal's structure and ground state.", "The gap in r²SCAN+rVV10 is typically 20 to 30% too narrow, by our tests."], "structure": {"cell": {"a": 13.896, "b": 6.836, "c": 9.489, "beta": 128.85}, "sites": [["Cs", "4i", 0.0624, 0, 0.3049], ["Rb", "4i", 0.3112, 0, 0.2024], ["Ge", "4i", 0.3925, 0, 0.833], ["O", "4g", 0, 0.3135, 0], ["S", "4i", 0.2182, 0, 0.7828], ["S", "4i", 0.3893, 0, 0.6033]], "relaxed_in": "r²SCAN+rVV10", "starting_structure": "a calculated one from the Open Quantum Materials Database"}, "values": {"refractive_index_at_long_wavelengths": 1.83, "electronic_permittivity": 3.34, "refractive_index_at_589_nm": 1.87, "refractive_index_at_589_nm_by_polarisation": {"along b": 1.77, "at 56° from c": 1.86, "at 18° from a": 1.99}, "birefringence_at_long_wavelengths": 0.191, "birefringence_at_589_nm": 0.22, "abbe_number": 26, "onset_of_direct_absorption_at_1_per_μm_eV": 4.32, "onset_above_band_gap_eV": 0.24, "onset_of_direct_absorption_at_10_per_μm_eV": 4.99, "direct_absorption_at_589_nm_per_μm": 0, "efficiency_of_an_ideal_solar_cell_0.5_μm_thick_by_direct_absorption_percent": 0.0}, "ground_state": {"method": "r²SCAN+rVV10", "program": "dft", "energy_above_hull_meV_per_atom": 13, "magnetic_order": "none"}, "notes_on_the_results": {"notes": ["Every transition is moved up by 0.73 eV, which makes the least direct gap 4.11 eV, as in HSE06. The band gap in HSE06 is 4.07 eV, and without phonons nothing is absorbed between the two.", "The transition across r²SCAN+rVV10's least direct gap, at Γ, is forbidden or nearly so: its Kane energy 2|p|²/m is under 0.01 eV. The first transition at that point whose mean Kane energy is 1 eV or more lies 0.11 eV higher.", "Some polarisation reaches 1 per μm at 4.24 eV, and at 4.63 eV all of them do, a spread of 0.39 eV. The first polarisation lies at 14° from a and the last along b, 90° apart.", "Up to 11 eV, the mean ε₂, smoothed by 0.1 eV, has peaks of 4.1 at 6.0 eV, 5.2 at 7.8 eV, 4.0 at 8.8 eV and 4.0 at 9.4 eV.", "The onsets share the error of HSE06's gap. In our tests on crystals other than halides to which it gave 4 to 6 eV, HSE06 missed 14 measured band gaps by 0.4 eV on average, nearly always too narrow, and 28 edges of absorption by as much, either way."]}, "run_times": {"this_property": ["HSE06 single point with band energies (12 atoms, 18 k-points, bands at 5 k-points): 35 s on 16 vCPUs (Intel Xeon).", "r²SCAN+rVV10 single point with independent-particle optics (12 atoms, 48 k-points, 113 bands, k·p interpolation between the k-points): 54 s on 4 vCPUs (Intel Xeon).", "r²SCAN+rVV10 single point with independent-particle optics (12 atoms, 48 k-points, 1 k-point for the optics, 27 empty bands): 39 s on 4 vCPUs (Intel Xeon).", "Together these used 16 vCPU-minutes."]}}